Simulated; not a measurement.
{"formula": "LiAgCo2F8", "space_group": "Cmmm", "property": "electric field gradients and quadrupole couplings", "method": {"name": "r²SCAN+U (U = 2.3 eV on Co)", "program": "dft", "known_error": "In our tests on 74 crystals, none a known magnet or with a U, 83 quadrupole couplings lay typically 10% from the measured ones, but small ones can be far off, and in four salts with nearly degenerate d orbitals Fe's Mössbauer splittings were mostly 1.6 to 3 times too large."}, "notes": ["The gradients are for atoms at rest. Vzz is the tensor's principal value of largest size. A coupling is the size of eQVzz/h, for the isotope's tabulated quadrupole moment Q (Stone, IAEA, INDC(NDS)-0833, 2021). A site's number counts its element's sites in the structure's order.", "The gradients are those of the magnetic state, whose order, uneven filling of the orbitals or slight distortion can give a site a gradient or an asymmetry that the structure's symmetry forbids. Where it makes a site's atoms differ, the largest is given. An NQR line leaves out the hyperfine field of that order, which would split it.", "The remaining notes are on the crystal's structure and ground state.", "In our tests on five chlorides and bromides, the gap in r²SCAN with a U was up to 1.5 eV too narrow. We have tested no fluoride, whose gap may be several eV too narrow.", "r²SCAN+U can choose the wrong magnetic order, or give one to a crystal that really has none."], "caution": "The crystal's structure or ground state is in some doubt; see the notes after the results.", "structure": {"cell": {"a": 6.576, "b": 7.091, "c": 6.249}, "sites": [["Li", "2a", 0, 0, 0], ["Ag", "2d", 0, 0, 0.5], ["Co", "4l", 0, 0.5, 0.2422], ["F", "4i", 0, 0.3161, 0], ["F", "4j", 0, 0.3303, 0.5], ["F", "8o", 0.2184, 0, 0.225]], "relaxed_in": "r²SCAN+U (U = 2.3 eV on Co)", "starting_structure": "a calculated one from the Alexandria database"}, "values": {"sites": {"Li": {"Vzz_1e21_V_per_m2": -0.084, "asymmetry": 0.0, "isotope": "7Li", "quadrupole_coupling_size_MHz": 0.081, "highest_NQR_line_MHz": 0.041}, "Ag": {"Vzz_1e21_V_per_m2": -6.44, "asymmetry": 0.55}, "Co": {"Vzz_1e21_V_per_m2": 12.8, "asymmetry": 0.08, "Vzz_axis": "along a (towards a neighbouring F)", "isotope": "59Co", "quadrupole_coupling_size_MHz": 130, "highest_NQR_line_MHz": 27.8}, "F1": {"Vzz_1e21_V_per_m2": -8.07, "asymmetry": 0.4}, "F2": {"Vzz_1e21_V_per_m2": -6.35, "asymmetry": 0.71}, "F3": {"Vzz_1e21_V_per_m2": 8.02, "asymmetry": 0.76}}}, "ground_state": {"method": "r²SCAN+U", "program": "dft", "energy_above_hull_meV_per_atom": 33, "magnetic_order": "antiferromagnetic"}, "notes_on_the_results": {"notes": ["By Löwdin's projections, Co's d orbitals hold 6.80 electrons, and dxy + dx²−y² − (dxz + dyz)/2 − dz² is +0.63, with z along the axis of Vzz. These counts move charge from anions to cations, so they compare only between sites with like neighbours, and to about 0.03 electron. A positive imbalance makes Vzz more positive, but uneven p orbitals, which aren't counted, often outweigh it.", "The remaining notes are on the crystal's structure and ground state.", "The electrons with a U may settle in several states, and this is the lowest that a search found in this cell."]}, "run_times": {"this_property": ["r²SCAN+U single point with electric field gradients (24 atoms, 128 k-points, spin-polarised): 32 s on 16 vCPUs (Intel Xeon).", "r²SCAN+U single point (24 atoms, 128 k-points, spin-polarised): 31 s on 16 vCPUs (Intel Xeon).", "Together these used 17 vCPU-minutes."]}}